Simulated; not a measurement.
{"material": "AgTaO₃/KNbO₃ on AgTaO₃(001)", "family": "junctions of perovskite oxides", "design": {"substrate": "AgTaO3", "face": "001", "first": "AgTaO3", "second": "KNbO3"}, "junction": "AgTaO₃/KNbO₃ on AgTaO₃(001)", "structure": "perovskite", "substrate": "AgTaO₃", "face": "(001)", "method": {"program": "dft", "version": "0.2.0 for most permittivities and relaxations of superlattices", "settings": "PAW at 520 eV. Each layer is relaxed in r²SCAN as a strained bulk crystal. Its band edges are those of a dielectric-dependent hybrid, which is PBE0 with its share of exact exchange set once to the inverse of the layer's electronic permittivity in r²SCAN. r²SCAN adds the shifts from a finer k-mesh and from spin–orbit coupling. The potentials at the atoms of an r²SCAN superlattice line up the two layers, whose middles are held while the interfaces relax, and the barriers are the mean of its two interfaces'."}, "check_against_measurements": {"summary": "The barrier for holes was compared with five measured junctions (Schafranek et al., 2011; Treske et al., 2015; Baniecki et al., 2017; Kim et al., 2019; Hoffmann et al., 2026), which are too few for a verdict. Two of the five are photoemission values that their authors think 0.3 and 0.4 eV too small, and two more junctions were left out since laboratories disagree. Its mean error was 0.58 eV in a value, more than the measured values' mean size of 0.34 eV, and 0.43 eV in a change between two junctions, which beats predicting no change (0.73 eV) only through one of the five. Two barriers calculated as 1.1 eV were measured as 0.16 and 0.30 eV, and one calculated as −0.54 eV as 0.15 eV. HSE06, which hadn't been chosen beforehand, did better on the same five, with 0.37 eV in a value and 0.16 eV in a change. The barrier for electrons did worse than predicting no change, with a mean error of 1.2 eV on six junctions, whose values were derived from valence offsets and gaps, or from tunnelling fits that their authors call underestimates (Kim et al., 2017 and 2019; Cho et al., 2021). Alloys and the gaps are unchecked.", "properties": {"barrier for holes": {"bar": "missed, with too few cases, an error in a change of 0.43 eV, against a bar of 0.35 and 0.73 for predicting no change, and an error in a value of 0.58 eV, against a bar of 0.17", "least_change_taken_as_resolved": "0.75 eV"}}, "failed": {"barrier for electrons": "an error in a change of 0.83 eV, against a bar of 0.13 and 0.27 for predicting no change"}}, "warnings": "An alloy is one small ordered cell, the interfaces are undoped, and the atoms don't vibrate. Whether a layer could be grown, or would relax its strain, separate or take another structure, is untested. Each bulk layer keeps a centre of inversion, so a ferroelectric is calculated unpolarised. The superlattice's free planes can polarise. In five junctions with a titanate, barring their moves in the plane changed the r²SCAN line-up by up to 0.05 eV. Relaxed in the DFT code's r²SCAN, eleven alloys' lattice constants lay from 0.1% below to 0.8% above the interpolated ones, so an alloy's strains can be out by that much. Two B cations in equal amounts are in rock-salt order, whose gap may be far from a random alloy's. The layers share an AO plane at one interface and a BO₂ plane at the other, and the barriers are the mean of the two. Those planes leave no charge even where the cations' valences differ, so any electron gas is left out.", "definitions": "The barrier for electrons is the second layer's conduction edge less the first's, and that for holes is the first's valence edge less the second's. Of the four methods, the last is the result, and the only one that the check against measurements speaks of. The substrate only sets the lattice in the plane. Strain is positive under tension, against a lattice that in an alloy is interpolated linearly between calculated ones.", "barriers_from_the_first_layer_into_the_second_eV": {"r²SCAN": {"electrons": -0.769, "holes": 0.446}, "HSE06": {"electrons": -0.871, "holes": 0.332}, "dielectric-dependent hybrid": {"electrons": -0.837, "holes": 0.413}, "that hybrid with spin–orbit coupling": {"electrons": -0.858, "holes": 0.496}}, "calculated_alignment": "staggered (type II)", "layers": [{"material": "AgTaO₃", "is_an_ordered_model_of_an_alloy": false, "strains_along_the_cell_vectors_in_the_plane_percent": [0.0, 0.0], "principal_strains_in_the_plane_percent": [0.0, 0.0], "strain_along_the_growth_percent": 0.07, "mean_bonds_A": {"Ta–O": 1.99}, "mean_B_O_B_angles_degrees": {"in the plane": 161.3, "across the plane": 162.3}, "electronic_permittivity_r2scan": 5.93, "share_of_exact_exchange": 0.169, "orbitals_of_the_edges_r2scan": {"valence": {"O 2p": 0.436, "Ag 4d": 0.559}, "conduction": {"Ta 5d": 1.0}}, "gap_eV": {"r²SCAN": 2.314, "HSE06": 3.42, "dielectric-dependent hybrid": 3.431, "that hybrid with spin–orbit coupling": 3.324}, "structure_before_relaxing_A": {"symbols": ["O", "O", "O", "O", "O", "O", "O", "O", "O", "O", "O", "O", "Ta", "Ta", "Ta", "Ta", "Ag", "Ag", "Ag", "Ag"], "cell": [[5.554, 0.0, 0.0], [0.0, 5.554, 0.0], [0.0, 0.0, 7.854]], "positions": [[1.24965, 1.52735, -0.196364], [4.02665, 1.24965, 0.196364], [1.52735, 4.30435, -0.196364], [4.30435, 4.02665, 0.196364], [0.277681, 0.0, 1.9635], [2.499319, 2.777, 1.9635], [1.52735, 1.24965, 4.123364], [4.30435, 1.52735, 3.730636], [1.24965, 4.02665, 4.123364], [4.02665, 4.30435, 3.730636], [-0.277681, 0.0, 5.8905], [3.054681, 2.777, 5.8905], [0.0, 0.0, 0.0], [2.777, 2.777, 0.0], [0.0, 0.0, 3.927], [2.777, 2.777, 3.927], [2.777, 0.0, 1.9635], [0.0, 2.777, 1.9635], [2.777, 0.0, 5.8905], [0.0, 2.777, 5.8905]]}, "structure_after_relaxing_A": {"symbols": ["O", "O", "O", "O", "O", "O", "O", "O", "O", "O", "O", "O", "Ta", "Ta", "Ta", "Ta", "Ag", "Ag", "Ag", "Ag"], "cell": [[5.554, 0.0, 0.0], [0.0, 5.554, 0.0], [0.0, 0.131086, 7.859649]], "positions": [[1.218605, 1.688135, 7.64296], [3.995605, 1.219952, 0.21669], [1.558395, 4.465135, 7.64296], [4.335395, 3.996952, 0.21669], [0.306145, 0.032772, 1.964912], [2.470855, 2.809772, 1.964912], [1.558395, 1.285495, 4.146514], [4.335395, 1.622592, 3.713135], [1.218605, 4.062495, 4.146514], [3.995605, 4.399592, 3.713135], [5.247855, 0.098315, 5.894737], [3.083145, 2.875315, 5.894737], [0.0, -0.0, 0.0], [2.777, 2.777, -0.0], [0.0, 0.065543, 3.929825], [2.777, 2.842543, 3.929825], [2.769594, 0.032772, 1.964912], [0.007406, 2.809772, 1.964912], [2.784406, 0.098315, 5.894737], [-0.007406, 2.875315, 5.894737]]}}, {"material": "KNbO₃", "is_an_ordered_model_of_an_alloy": false, "strains_along_the_cell_vectors_in_the_plane_percent": [-1.73, -1.73], "principal_strains_in_the_plane_percent": [-1.73, -1.73], "strain_along_the_growth_percent": 0.68, "mean_bonds_A": {"Nb–O": 1.98}, "mean_B_O_B_angles_degrees": {"in the plane": 179.9, "across the plane": 180.0}, "electronic_permittivity_r2scan": 5.65, "share_of_exact_exchange": 0.177, "orbitals_of_the_edges_r2scan": {"valence": {"O 2p": 1.0}, "conduction": {"Nb 4d": 1.0}}, "gap_eV": {"r²SCAN": 1.991, "HSE06": 2.88, "dielectric-dependent hybrid": 3.007, "that hybrid with spin–orbit coupling": 2.962}, "structure_before_relaxing_A": {"symbols": ["O", "O", "O", "O", "O", "O", "O", "O", "O", "O", "O", "O", "Nb", "Nb", "Nb", "Nb", "K", "K", "K", "K"], "cell": [[5.554, 0.0, 0.0], [0.0, 5.554, 0.0], [0.0, 0.0, 8.076315]], "positions": [[1.24965, 1.52735, -0.201937], [4.02665, 1.24965, 0.201937], [1.52735, 4.30435, -0.201937], [4.30435, 4.02665, 0.201937], [0.277661, 0.0, 2.019079], [2.499339, 2.777, 2.019079], [1.24965, 1.52735, 4.240094], [4.02665, 1.24965, 3.836221], [1.52735, 4.30435, 4.240094], [4.30435, 4.02665, 3.836221], [-0.277661, 0.0, 6.057236], [3.054661, 2.777, 6.057236], [0.0, 0.0, 0.0], [2.777, 2.777, 0.0], [0.0, 0.0, 4.038157], [2.777, 2.777, 4.038157], [2.777, 0.0, 2.019079], [0.0, 2.777, 2.019079], [2.777, 0.0, 6.057236], [0.0, 2.777, 6.057236]]}, "structure_after_relaxing_A": {"symbols": ["O", "O", "O", "O", "O", "O", "O", "O", "O", "O", "O", "O", "Nb", "Nb", "Nb", "Nb", "K", "K", "K", "K"], "cell": [[5.554, 0.0, 0.0], [0.0, 5.554, 0.0], [0.0, 0.0, 8.04671]], "positions": [[1.386857, 1.390128, 8.04599], [4.163857, 1.386872, 0.00072], [1.390143, 4.167128, 8.04599], [4.167143, 4.163872, 0.00072], [0.00072, 0.00012, 2.011678], [2.77628, 2.77712, 2.011678], [1.386857, 1.390128, 4.024075], [4.163857, 1.386872, 4.022635], [1.390143, 4.167128, 4.024075], [4.167143, 4.163872, 4.022635], [5.55328, -0.00012, 6.035033], [2.77772, 2.77688, 6.035033], [-0.0, 0.0, 0.0], [2.777, 2.777, 0.0], [-0.0, 0.0, 4.023355], [2.777, 2.777, 4.023355], [2.77695, -7.3e-05, 2.011678], [5e-05, 2.776927, 2.011678], [2.77705, 7.3e-05, 6.035033], [-5e-05, 2.777073, 6.035033]]}}], "superlattice": {"thicknesses_A": {"AgTaO₃": 21.6, "KNbO₃": 26.2}, "atoms_held": [1, 3, 6, 8, 11, 14, 17, 20, 23, 26, 29, 31, 34, 36, 39, 42, 45, 48, 51, 53, 56, 59, 63, 66, 70, 73, 76, 79, 82, 85, 89, 92, 95, 98, 102, 105, 108, 111, 115, 118], "structure_before_relaxing_A": {"symbols": ["O", "O", "O", "O", "O", "O", "O", "O", "O", "O", "O", "O", "O", "O", "O", "O", "O", "O", "O", "O", "O", "O", "O", "O", "O", "O", "O", "O", "O", "O", "O", "O", "O", "Ta", "Ta", "Ta", "Ta", "Ta", "Ta", "Ta", "Ta", "Ta", "Ta", "Ta", "Ag", "Ag", "Ag", "Ag", "Ag", "Ag", "Ag", "Ag", "Ag", "Ag", "Ag", "O", "O", "O", "O", "O", "O", "O", "O", "O", "O", "O", "O", "O", "O", "O", "O", "O", "O", "O", "O", "O", "O", "O", "O", "O", "O", "O", "O", "O", "O", "O", "O", "O", "O", "O", "O", "O", "O", "O", "Nb", "Nb", "Nb", "Nb", "Nb", "Nb", "Nb", "Nb", "Nb", "Nb", "Nb", "Nb", "Nb", "K", "K", "K", "K", "K", "K", "K", "K", "K", "K", "K", "K", "K"], "cell": [[5.554, 0.0, 0.0], [0.0, 5.554, 0.0], [0.0, 0.360487, 47.765842]], "positions": [[1.218605, 1.917535, 47.549153], [1.218605, 1.688135, 7.64296], [1.218605, 1.819221, 15.502609], [3.995605, 1.351038, 8.076339], [3.995605, 1.482124, 15.935988], [1.558395, 4.694535, 47.549153], [1.558395, 4.465135, 7.64296], [1.558395, 4.596221, 15.502609], [4.335395, 4.128038, 8.076339], [4.335395, 4.259124, 15.935988], [0.306145, 0.032772, 1.964912], [0.306145, 0.163858, 9.824561], [0.306145, 0.294944, 17.68421], [2.470855, 2.809772, 1.964912], [2.470855, 2.940858, 9.824561], [2.470855, 3.071944, 17.68421], [1.558395, 1.285495, 4.146514], [1.558395, 1.416581, 12.006163], [1.558395, 1.547667, 19.865812], [4.335395, 1.622592, 3.713135], [4.335395, 1.753678, 11.572784], [4.335395, 1.884764, 19.432433], [1.218605, 4.062495, 4.146514], [1.218605, 4.193581, 12.006163], [1.218605, 4.324667, 19.865812], [3.995605, 4.399592, 3.713135], [3.995605, 4.530678, 11.572784], [3.995605, 4.661764, 19.432433], [5.247855, 0.098315, 5.894737], [5.247855, 0.229401, 13.754386], [3.083145, 2.875315, 5.894737], [3.083145, 3.006401, 13.754386], [3.083145, 3.137487, 21.614035], [0.0, -0.0, -0.0], [0.0, 0.131086, 7.859649], [0.0, 0.262172, 15.719298], [2.777, 2.908086, 7.859649], [2.777, 3.039172, 15.719298], [0.0, 0.065543, 3.929825], [0.0, 0.196629, 11.789474], [0.0, 0.327715, 19.649123], [2.777, 2.842543, 3.929825], [2.777, 2.973629, 11.789474], [2.777, 3.104715, 19.649123], [2.769594, 0.032772, 1.964912], [2.769594, 0.163858, 9.824561], [2.769594, 0.294944, 17.68421], [0.007406, 2.809772, 1.964912], [0.007406, 2.940858, 9.824561], [0.007406, 3.071944, 17.68421], [2.784406, 0.098315, 5.894737], [2.784406, 0.229401, 13.754386], [5.546594, 2.875315, 5.894737], [5.546594, 3.006401, 13.754386], [5.546594, 3.137487, 21.614035], [1.386857, 1.750615, 23.624992], [1.386857, 1.750615, 31.671702], [1.386857, 1.750615, 39.718412], [4.163857, 1.747359, 23.626432], [4.163857, 1.747359, 31.673142], [4.163857, 1.747358, 39.719852], [4.163857, 1.386872, 0.00072], [1.390143, 4.527614, 23.624992], [1.390143, 4.527614, 31.671702], [1.390143, 4.527614, 39.718412], [4.167143, 4.524358, 23.626432], [4.167143, 4.524358, 31.673142], [4.167143, 4.524358, 39.719852], [4.167143, 4.163872, 0.00072], [0.00072, 0.360607, 25.63739], [0.00072, 0.360607, 33.6841], [0.00072, 0.360607, 41.73081], [2.77628, 3.137606, 25.63739], [2.77628, 3.137606, 33.6841], [2.77628, 3.137607, 41.73081], [1.386857, 1.750615, 27.649787], [1.386857, 1.750615, 35.696497], [1.386857, 1.750615, 43.743207], [4.163857, 1.747359, 27.648347], [4.163857, 1.747358, 35.695057], [4.163857, 1.747359, 43.741767], [1.390143, 4.527614, 27.649787], [1.390143, 4.527614, 35.696497], [1.390143, 4.527614, 43.743207], [4.167143, 4.524358, 27.648347], [4.167143, 4.524358, 35.695057], [4.167143, 4.524358, 43.741767], [5.55328, 0.360367, 21.614035], [5.55328, 0.360367, 29.660745], [5.55328, 0.360367, 37.707455], [5.55328, 0.360367, 45.754165], [2.77772, 3.137366, 29.660745], [2.77772, 3.137366, 37.707455], [2.77772, 3.137366, 45.754165], [0.0, 0.360487, 23.625712], [0.0, 0.360487, 31.672422], [0.0, 0.360487, 39.719132], [2.777, 3.137486, 23.625712], [2.777, 3.137487, 31.672422], [2.777, 3.137487, 39.719132], [2.777, 2.777, -0.0], [0.0, 0.360487, 27.649067], [0.0, 0.360487, 35.695777], [0.0, 0.360487, 43.742487], [2.777, 3.137486, 27.649067], [2.777, 3.137487, 35.695777], [2.777, 3.137486, 43.742487], [2.77695, 0.360414, 25.63739], [2.77695, 0.360414, 33.6841], [2.77695, 0.360414, 41.73081], [5e-05, 3.137414, 25.63739], [5e-05, 3.137414, 33.6841], [5e-05, 3.137413, 41.73081], [2.77705, 0.36056, 21.614035], [2.77705, 0.36056, 29.660745], [2.77705, 0.36056, 37.707455], [2.77705, 0.36056, 45.754165], [5.55395, 3.137559, 29.660745], [5.55395, 3.137559, 37.707455], [5.55395, 3.137559, 45.754165]]}, "structure_after_relaxing_A": {"symbols": ["O", "O", "O", "O", "O", "O", "O", "O", "O", "O", "O", "O", "O", "O", "O", "O", "O", "O", "O", "O", "O", "O", "O", "O", "O", "O", "O", "O", "O", "O", "O", "O", "O", "Ta", "Ta", "Ta", "Ta", "Ta", "Ta", "Ta", "Ta", "Ta", "Ta", "Ta", "Ag", "Ag", "Ag", "Ag", "Ag", "Ag", "Ag", "Ag", "Ag", "Ag", "Ag", "O", "O", "O", "O", "O", "O", "O", "O", "O", "O", "O", "O", "O", "O", "O", "O", "O", "O", "O", "O", "O", "O", "O", "O", "O", "O", "O", "O", "O", "O", "O", "O", "O", "O", "O", "O", "O", "O", "O", "Nb", "Nb", "Nb", "Nb", "Nb", "Nb", "Nb", "Nb", "Nb", "Nb", "Nb", "Nb", "Nb", "K", "K", "K", "K", "K", "K", "K", "K", "K", "K", "K", "K", "K"], "cell": [[5.554, 0.0, 0.0], [0.0, 5.554, 0.0], [0.0, 0.360487, 47.765842]], "positions": [[1.314358, 1.823638, 47.64573], [1.218605, 1.688135, 7.64296], [1.19978, 1.839518, 15.535527], [3.995605, 1.351038, 8.076339], [3.976188, 1.461409, 15.936089], [1.477365, 4.607237, 47.64573], [1.558395, 4.465135, 7.64296], [1.579211, 4.616365, 15.501934], [4.335395, 4.128038, 8.076339], [4.363625, 4.233504, 15.905403], [0.229989, -0.000328, 1.967194], [0.306145, 0.163858, 9.824561], [0.255839, 0.271236, 17.682003], [2.549801, 2.780498, 1.970788], [2.470855, 2.940858, 9.824561], [2.523398, 3.144928, 17.677917], [1.587125, 1.259641, 4.116956], [1.558395, 1.416581, 12.006163], [1.538034, 1.569715, 19.721066], [4.373739, 1.664076, 3.73758], [4.335395, 1.753678, 11.572784], [4.317389, 1.877287, 19.518712], [1.189255, 4.035719, 4.117835], [1.218605, 4.193581, 12.006163], [1.206778, 4.322108, 19.868375], [3.956773, 4.442634, 3.737656], [3.995605, 4.530678, 11.572784], [3.983237, 4.679542, 19.525502], [5.258733, 0.090471, 5.896003], [5.247855, 0.229401, 13.754386], [3.073206, 2.867172, 5.897124], [3.083145, 3.006401, 13.754386], [2.935224, 3.099122, 21.634491], [-0.001985, 0.061337, -0.008596], [0.0, 0.131086, 7.859649], [0.010044, 0.221693, 15.712936], [2.777, 2.908086, 7.859649], [2.783887, 3.004387, 15.719878], [0.005193, 0.125554, 3.930997], [0.0, 0.196629, 11.789474], [0.009234, 0.280268, 19.647331], [2.774887, 2.904532, 3.932172], [2.777, 2.973629, 11.789474], [2.773929, 3.0649, 19.650552], [2.777963, 0.090145, 1.942956], [2.769594, 0.163858, 9.824561], [2.772742, 0.274003, 17.68504], [-0.00253, 2.857489, 1.940528], [0.007406, 2.940858, 9.824561], [0.004782, 3.040581, 17.698559], [2.786545, 0.111255, 5.89878], [2.784406, 0.229401, 13.754386], [5.545716, 2.887422, 5.898315], [5.546594, 3.006401, 13.754386], [5.54887, 3.05564, 21.657769], [1.368932, 1.776605, 23.598332], [1.386857, 1.750615, 31.671702], [1.373509, 1.786819, 39.713818], [4.1681, 1.752128, 23.710429], [4.163857, 1.747359, 31.673142], [4.179212, 1.786212, 39.72249], [4.063195, 1.275045, 0.082465], [1.397383, 4.539255, 23.585223], [1.390143, 4.527614, 31.671702], [1.402795, 4.564364, 39.713945], [4.146733, 4.5492, 23.679658], [4.167143, 4.524358, 31.673142], [4.152189, 4.563771, 39.722834], [4.28173, 4.046946, 0.080582], [0.041232, 0.349048, 25.645694], [0.00072, 0.360607, 33.6841], [0.013561, 0.367424, 41.730307], [2.75654, 3.138517, 25.64333], [2.77628, 3.137606, 33.6841], [2.763851, 3.143913, 41.727277], [1.423837, 1.728615, 27.663297], [1.386857, 1.750615, 35.696497], [1.402434, 1.725502, 43.760279], [4.201228, 1.754407, 27.641387], [4.163857, 1.747358, 35.695057], [4.154966, 1.729371, 43.714136], [1.425048, 4.531263, 27.669035], [1.390143, 4.527614, 35.696497], [1.375341, 4.503725, 43.75942], [4.200915, 4.504781, 27.645425], [4.167143, 4.524358, 35.695057], [4.17835, 4.506502, 43.713129], [5.463239, 0.415706, 21.639426], [5.555866, 0.357987, 29.663913], [5.55328, 0.360367, 37.707455], [5.492465, 0.360293, 45.754421], [2.789839, 3.132842, 29.664114], [2.77772, 3.137366, 37.707455], [2.839999, 3.140661, 45.744857], [-0.009884, 0.266605, 23.629331], [0.0, 0.360487, 31.672422], [0.000723, 0.306607, 39.716362], [2.782616, 3.04234, 23.639727], [2.777, 3.137487, 31.672422], [2.775912, 3.083427, 39.719658], [2.75361, 2.843648, -0.007639], [-0.061063, 0.346321, 27.649666], [0.0, 0.360487, 35.695777], [-0.005821, 0.436587, 43.736178], [2.71255, 3.124646, 27.656857], [2.777, 3.137487, 35.695777], [2.778292, 3.214339, 43.741265], [2.765329, 0.33288, 25.650576], [2.77695, 0.360414, 33.6841], [2.776155, 0.369668, 41.727144], [-0.009879, 3.108953, 25.642811], [5e-05, 3.137414, 33.6841], [-0.000279, 3.146803, 41.727033], [2.771909, 0.297844, 21.666367], [2.766935, 0.355314, 29.6677], [2.77705, 0.36056, 37.707455], [2.772848, 0.40434, 45.734071], [5.54289, 3.131644, 29.666535], [5.55395, 3.137559, 37.707455], [5.553339, 3.176721, 45.73506]]}}, "run_times": ["r²SCAN relaxation of a strained layer in the DFT code, 4 runs (20 atoms): 20 to 43 s each on 16 vCPUs (AMD EPYC, Intel Xeon).", "r²SCAN bands and permittivity of a strained layer in the DFT code, 2 runs (20 atoms): 81 to 118 s each on 16 vCPUs (Intel Xeon).", "r²SCAN, HSE06, dielectric-dependent hybrid and spin–orbit levels of a strained layer in the DFT code, 2 runs (20 atoms): 111 to 158 s each on 16 vCPUs (AMD EPYC, Intel Xeon).", "r²SCAN relaxation of the superlattice (120 atoms): 367 s on 16 vCPUs (Intel Xeon)."]}